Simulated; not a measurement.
{"title": "Electromigration: the electrons' wind on Ni as it jumps into a vacancy of Ni2Al3", "method": "Plane-wave PAW DFT, at 570 eV with a Fermi–Dirac smearing of 0.1 eV and no spin–orbit coupling, in a cell of 135 sites at the cold lattice. r²SCAN relaxed this named jump's ends, from shaken starts, and its path, by a nudged elastic band of five images that also tried three routes to the side, and searched its start and top for lower electronic states. Other routes through the crystal weren't searched here. On a spline through that band, and with no further relaxation, 21 images gave self-consistent Hamiltonians on 4×4×4 k-points, which the program projected on s, p and d orbitals on 2×2×2. The highest energy is that of a parabola through the top three. The wind is from our own script, and not from that program. It sets each Hamiltonian into the infinite crystal, solves for the scattered waves at the Fermi level (broadened by 0.06 eV) to all orders, fills them as a current would with one relaxation time for all, and sums their work on the atom and its yielding neighbours. Between images it interpolates the Hamiltonians by a cubic, and takes more points of that wherever the force peaks. PBEsol, RPBE and LAK take the same path, scaled to each one's own volume of the crystal, and start from the same spin state. This is a jump in the bulk, whereas atoms in a thin line mostly move along its boundaries and faces. LAK's energies aren't given.", "our tests": "From cells of 64 sites to ones of 108 or 125, r²SCAN's K changed by 1 to 11% for the own atoms of Al, Cu and Mo, by 9 µΩ·cm (over half of a value near zero) for Rh's, and by 40% for Ni in NiAl. From about 100 sites to twice as many, it changed by 7% for that jump and by 4% for one of Al in CuAl2. Twice as many images changed it by 2% or less for Mn in Cu and Nb in Al3Nb, by 3 and 12 µΩ·cm (17% and nearly all, of values near zero) for Ir in IrAl and Rh in RhSi, and by 6 to 48% for Co in Cu, Rh, Ir, W and Co2Si, whose electronic state seems to switch on the way. A band of 11 images changed it by at most 5% in five crooked jumps, and twice the broadening raised Mo's by 11%. On unrelaxed jumps in PBEsol, a rough second route through the program's own linear response gave the force at the top within about 15% in Cu and Al and 35% in Mo. The single relaxation time is untested, and matters most where electrons and holes nearly cancel.", "lab check": "This method missed its lab check. Against 14 firmly measured effective charges times resistivities, nearly all in noble or simple metals, the main method had the wrong sign in 1 (sodium, whose cold cell distorted), and erred by a factor of 1.7 on average, with a wrong sign counted as tenfold. Against 14 less certain ones it had the wrong sign in 4, and the factor was 3.3. In transition metals its sign was wrong in 3 of 4. Most measurements include the direct force, and laboratories differ severalfold. We found none for Ru, Mo, Rh, Ir, W or a compound.", "host": {"formula": "Ni2Al3", "structure": "D513", "space group": "P-3m1 (164)", "a, b and c in r²SCAN, Å": [4.006, 4.006, 4.866]}, "jump": {"sites": "from the Ni site to another", "length, Å": 4.15, "in units of a, b and c": [0.33, 0.67, 0.71], "its path, in r²SCAN": "With its copies this jump leads only within layers. By itself it then carries matter only that way, so K along the jump needn't be that of the drift. The path bends 2.0 Å off the straight line. It passes through a well 1.6 eV deep, and so is really more than one hop."}, "result": {"about": "K is the current's work over the whole jump, divided by the jump's length, the charge e and the current density. It's negative where the atom is pushed along the electrons' flow, towards the anode, and K over the metal's resistivity is the wind's part of this jump's effective charge Z*. The field's direct force isn't in it. An element's measured Z* combines all the jumps that carry it through the crystal, and a solute's also has the flow of vacancies around it.", "the wind's coefficient K, in µΩ·cm, for a current along the jump": {"r²SCAN": -294, "PBEsol": -286, "RPBE": -282, "LAK": -309}, "K with the Fermi level 0.05 eV lower and higher, in r²SCAN": [-308, -284], "direction": "As calculated, with the current along the jump, the wind pushes it along the electrons' flow in each method, and their range is 9% of their mean. K's real sign may be the opposite, since this method often had the wrong sign against the few, uncertain measurements in transition metals.", "K for other currents, over the jump's length in their direction, in r²SCAN": {"along c": -242, "across c": -409}, "the size of its mean force at 10 MA/cm², in r²SCAN, eV/µm": 0.29, "the highest energy over the start, with no current, eV": {"r²SCAN": 2.61, "PBEsol": 2.43, "RPBE": 2.24}, "rates": {"about": "The common logarithm of (kT/h) exp(−E/kT), per second, for this jump once the vacancy is there, with the highest energy as E. The prefactor is assumed, so it may be a power of ten or two off. In our tests, larger cells changed such barriers by up to 7%, or by up to about 2.5 powers of ten at 105 °C.", "105 °C": {"r²SCAN": -21.9, "PBEsol": -19.5, "RPBE": -17.0}, "400 °C": {"r²SCAN": -6.4, "PBEsol": -5.0, "RPBE": -3.6}}}, "along the path, in r²SCAN": {"the atom's progress along the jump at each image, Å": [0.02, 0.13, 0.26, 0.42, 0.61, 0.83, 1.07, 1.31, 1.56, 1.81, 2.05, 2.29, 2.54, 2.79, 3.04, 3.29, 3.51, 3.71, 3.87, 4.0, 4.13], "energy at each image, eV": [0.0, 0.25, 0.82, 1.53, 2.21, 2.58, 2.5, 2.12, 1.6, 1.14, 0.96, 1.14, 1.56, 2.07, 2.49, 2.6, 2.26, 1.63, 0.92, 0.29, 0.0], "K in each stretch between images, µΩ·cm": [-30, -122, -299, -520, -632, -509, -247, -97, -148, -226, -221, -143, -107, -249, -493, -613, -525, -332, -147, -39], "its nearest atoms in r²SCAN, Å": {"at the start": ["2 Al at 2.42", "2 Al at 2.43", "1 Al at 2.44", "1 Al at 2.50", "2 Al at 2.53", "1 Ni at 2.72", "2 Ni at 2.73"], "at the top": ["1 Al at 2.24", "1 Al at 2.28", "1 Al at 2.30", "1 Al at 2.34"]}, "the whole defect's resistivity, µΩ·cm per at.%": {"by our script, with Ziman's formula, along the jump": {"at the start": 13.5, "at the middle image": 39.7}, "at the start, as a mean over directions": {"by that formula": 11.1, "by the program's own solver, in r²SCAN": 11.2}}}, "series": ["The electrons' wind on the host atoms in conductors for wiring"], "structures, in r²SCAN": {"crystal": {"primitive vectors, Å": [[4.0062, 0.0, 0.0], [-2.0031, 3.4695, 0.0], [0.0, 0.0, 4.866]], "atoms, Å": ["Al 0 0 0", "Al 0 2.313 3.1547", "Al 2.0031 1.1565 1.7113", "Ni 0 2.313 0.7111", "Ni 2.0031 1.1565 4.1549"], "supercell, in primitive vectors": [[0, 3, 0], [-3, -3, 0], [1, 2, 3]]}, "the jump's two sites, Å": [[0.0, 2.313, 0.7111], [0.0, 4.626, 4.1549]], "the atom and its nearest at the start, from its first site": ["Ni -0.001 0.012 0.015", "Al -2.004 1.156 -0.72", "Al 2.004 1.156 -0.72", "Al 0 -2.309 -0.702", "Al 0 -0.051 2.444", "Al 0 0 -2.42", "Al 0 2.314 0.986", "Al -2.016 -1.162 0.999", "Al 2.015 -1.162 0.999", "Ni 0 2.314 -1.432", "Ni -2.001 -1.156 -1.42", "Ni 2.002 -1.156 -1.42", "Ni 1.993 3.464 0.016", "Ni -1.994 3.464 0.015", "Ni -4.006 0.001 0.001", "Ni 4.005 0.001 0.001", "Ni -2.003 -3.469 0.002", "Ni 2.002 -3.469 0.002", "Ni -1.993 -1.131 3.445", "Ni 1.994 -1.131 3.445"], "the atom and its nearest at the top, from its first site": ["Ni -1.195 0.71 0.606", "Al -2.111 1.225 -1.376", "Al 0.106 2.52 1.079", "Al -2.129 -1.345 1.059", "Al 0.001 -0.042 2.474", "Ni -1.969 3.37 0.004", "Ni -0.016 2.325 -1.411", "Ni -2.008 -1.135 -1.404", "Ni -3.905 0.027 -0.013", "Al -3.979 2.284 0.972", "Al 0.061 -0.028 -2.349", "Al -4.006 0.016 2.454", "Al 1.952 1.136 -0.727", "Al -2.078 3.5 2.442", "Al -0.003 -2.257 -0.728", "Ni -2 -1.146 3.469", "Al -1.963 1.173 4.22", "Al 2.095 -1.208 1.006", "Ni -4.084 2.362 -1.464", "Ni 2.032 -1.17 -1.418"]}, "run_times": ["r²SCAN relaxation of the perfect crystal (5 atoms): 13 s on 8 vCPUs (AMD EPYC).", "r²SCAN relaxations and nudged elastic band in the DFT code (134 atoms): 5,109 s on 16 vCPUs (AMD EPYC).", "r²SCAN single points along a jump, with their models in local orbitals, in the DFT code (134 atoms): 14,369 s on 32 vCPUs (Intel Xeon).", "PBEsol stresses of the perfect crystal, for its volume, in the DFT code (5 atoms): 15 s on 8 vCPUs (AMD EPYC).", "PBEsol single points along a jump, with their models in local orbitals, in the DFT code (134 atoms): 17,430 s on 32 vCPUs (Intel Xeon).", "RPBE stresses of the perfect crystal, for its volume, in the DFT code (5 atoms): 14 s on 8 vCPUs (AMD EPYC).", "RPBE single points along a jump, with their models in local orbitals, in the DFT code (134 atoms): 7,352 s on 32 vCPUs (Intel Xeon).", "LAK stresses of the perfect crystal, for its volume, in the DFT code (5 atoms): 19 s on 8 vCPUs (AMD EPYC).", "LAK single points along a jump, with their models in local orbitals, in the DFT code (134 atoms): 19,470 s on 32 vCPUs (Intel Xeon).", "r²SCAN residual resistivity in the DFT code (134 atoms): 308 s on 16 vCPUs (AMD EPYC)."]}